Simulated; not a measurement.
{"formula": "MgTiCu4", "space_group": "P4/mmm", "property": "electric field gradients and quadrupole couplings", "method": {"name": "r²SCAN", "program": "dft", "known_error": "In our tests on 74 crystals, none a known magnet or with a U, 83 quadrupole couplings lay typically 10% from the measured ones, but small ones can be far off, and in four salts with nearly degenerate d orbitals Fe's Mössbauer splittings were mostly 1.6 to 3 times too large."}, "notes": ["The gradients are for atoms at rest. Vzz is the tensor's principal value of largest size. A coupling is the size of eQVzz/h, for the isotope's tabulated quadrupole moment Q (Stone, IAEA, INDC(NDS)-0833, 2021). A site's number counts its element's sites in the structure's order.", "The gradients are those of the magnetic state, whose order, uneven filling of the orbitals or slight distortion can give a site a gradient or an asymmetry that the structure's symmetry forbids. Where it makes a site's atoms differ, the largest is given. An NQR line leaves out the hyperfine field of that order, which would split it.", "The remaining notes are on the crystal's structure and ground state.", "r²SCAN can give a metal moments that are too large, or that the real one lacks, and can choose the wrong order."], "caution": "Some of these results are doubtful; see the notes after them.", "structure": {"cell": {"a": 3.091, "c": 8.484}, "sites": [["Mg", "1a", 0, 0, 0], ["Ti", "1d", 0.5, 0.5, 0.5], ["Cu", "2g", 0, 0, 0.3314], ["Cu", "2h", 0.5, 0.5, 0.1846]], "relaxed_in": "r²SCAN", "starting_structure": "a calculated one from the Alexandria database"}, "values": {"sites": {"Mg": {"Vzz_1e21_V_per_m2": 0.35, "asymmetry": 0.0, "isotope": "25Mg", "quadrupole_coupling_size_MHz": 1.67, "highest_NQR_line_MHz": 0.5}, "Ti": {"Vzz_1e21_V_per_m2": 1.15, "asymmetry": 0.0, "isotope": "49Ti", "quadrupole_coupling_size_MHz": 6.88, "highest_NQR_line_MHz": 1.47}, "Cu1": {"Vzz_1e21_V_per_m2": -0.19, "asymmetry": 0.0, "Vzz_axis": "along c (towards a neighbouring Mg)", "isotope": "63Cu", "quadrupole_coupling_size_MHz": 1.01, "highest_NQR_line_MHz": 0.506}, "Cu2": {"Vzz_1e21_V_per_m2": 0.98, "asymmetry": 0.0, "Vzz_axis": "along c (towards a neighbouring Ti)", "isotope": "63Cu", "quadrupole_coupling_size_MHz": 5.19, "highest_NQR_line_MHz": 2.59}}}, "ground_state": {"method": "r²SCAN", "program": "dft", "energy_above_hull_meV_per_atom": 72, "magnetic_order": "antiferromagnetic", "kind_of_order_is_decided_in_this_method": false}, "notes_on_the_results": {"notes": ["At Cu1, a coarser mesh of k-points changes the gradient by 18%.", "By Löwdin's projections, Cu1's d orbitals hold 9.70 electrons, and dxy + dx²−y² − (dxz + dyz)/2 − dz² is 0.00, with z along the axis of Vzz; Cu2's d orbitals hold 9.81 electrons, and dxy + dx²−y² − (dxz + dyz)/2 − dz² is +0.03, with z along the axis of Vzz. These counts move charge from anions to cations, so they compare only between sites with like neighbours, and to about 0.03 electron. A positive imbalance makes Vzz more positive, but uneven p orbitals, which aren't counted, often outweigh it.", "At Mg and Ti, a coarser mesh of k-points may change the gradient by up to a quarter, or by 0.04 × 10²¹ V/m² where it is small.", "The remaining notes are on the crystal's structure and ground state.", "The magnetic order is undecided, since the lowest states are too close to rank with confidence."]}, "run_times": {"this_property": ["r²SCAN single point with electric field gradients, 2 runs (12 atoms, spin-polarised): 29 s (484 k-points) and 62 s (1,156 k-points) on 16 vCPUs (AMD EPYC).", "r²SCAN single point (12 atoms, 484 k-points, spin-polarised): 34 s on 16 vCPUs (AMD EPYC).", "Together these used 33 vCPU-minutes."]}}